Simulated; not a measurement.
{"formula": "CsTlCuCl6", "space_group": "C2", "property": "band gap", "method": {"name": "HSE06, without phonons or spin–orbit coupling, but for the values that name the coupling", "program": "our DFT code", "known_error": "In our tests on 44 magnetic insulators of 3d metals, HSE06 missed the measured gap, mostly an edge of absorption, by 0.7 eV on average, and was usually too wide."}, "notes": ["The least direct gap is taken within one spin.", "HSE06's band edges were sought on its k-mesh, at points where the ground state's bands lie at or near their edges, and where its own levels pointed to a narrower gap. So a place that symmetry doesn't fix is usually taken from those bands, and is only rough.", "Excitations within a partly filled d shell can absorb light far below this gap.", "That is with the moments along c, and is only an estimate, since a magnet's band edges may be other states in the two methods.", "Coordinates of k are in the reciprocal axes of the conventional cell.", "The remaining notes are on the crystal's structure and ground state.", "r²SCAN binds monovalent Cu in halides too weakly against divalent Cu and the metal, by 0.3 to 0.5 eV for each Cu atom in our tests against measurement. So it makes the real CuCl, CuBr and CuI unstable, and halides with less Cu too stable.", "r²SCAN+rVV10 can choose the wrong magnetic order, or give one to a crystal that really has none."], "caution": "The crystal's structure or ground state is in some doubt; see the notes after the results.", "structure": {"cell": {"a": 6.916, "b": 10.66, "c": 7.741, "beta": 96.46}, "sites": [["Cs", "2a", 0, 0, 0], ["Tl", "2b", 0, 0.358, 0.5], ["Cu", "2b", 0, 0.7091, 0.5], ["Cl", "4c", 0.13, 0.557, 0.6845], ["Cl", "4c", 0.1892, 0.2242, 0.7256], ["Cl", "4c", 0.1788, 0.858, 0.6611]], "relaxed_in": "r²SCAN+rVV10", "starting_structure": "a calculated one from the Alexandria database"}, "values": {"band_gap_eV": 2.94, "gap_type": "between opposite spins", "valence_top_at": "Γ", "conduction_bottom_at": "near k = (0, 0.68, 0.5)", "least_direct_gap_eV": 3.31, "least_direct_gap_at": "Γ", "band_gap_with_spin_orbit_eV": 2.94, "sizes_of_the_largest_moments_within_atomic_spheres_μB": {"Cu": 0.66}}, "ground_state": {"method": "r²SCAN+rVV10", "program": "our DFT code", "energy_above_hull_meV_per_atom": 51, "band_gap_eV": 1.25, "band_gap_with_spin_orbit_eV": 1.24, "magnetic_order": "ferromagnetic", "kind_of_order_is_decided_in_this_method": false}, "repeats": [{"of": "relaxation and ground state", "report": ["VASP relaxed CsTlCuCl₆ again in r²SCAN+rVV10, from our DFT code's structure but with its own starting spins, with VASP's own PAW files and energies of the elements. Our DFT code's values are in brackets.", "It has space group C2, with a = 6.922 Å (6.916 Å), b = 10.659 Å (10.660 Å), c = 7.741 Å (7.741 Å), β = 96.50° (96.46°), and no atom shifted by more than 0.004 Å within the cell.", "Formation energy: −1.203 eV per atom (−1.210).", "Volume: 31.53 Å³ per atom (31.50).", "Gap in HSE06: 2.97 eV (2.94).", "Gap in r²SCAN+rVV10: 1.24 eV (1.25).", "Net moment: 1.00 μB per formula unit (1.00).", "Largest site moment: 0.58 μB (0.58).", "Magnetism: undecided, since the lowest states are too close to rank with confidence. One has opposed spins and no net moment, and the results here are for another, which is ferromagnetic, with a net moment of 1.00 μB per formula unit (μ₀M = 0.041 T). The moments within atomic spheres, whose radii are about 0.4 of each atom's shortest bond and so grow with it, are Cu 0.58, Cl1 0.09, Cl3 0.08 μB.", "No state is clearly lower than this one, of those found from seven collinear starts. On the structure relaxed from parallel spins, rougher runs with fewer k-points give the states these energies in meV per Cu, by the share of Cu–Cu pairs that are opposed: none at 6.35 Å and all at 7.74 Å, −3.2; all at 6.35 Å and all at 7.74 Å, −2.3; all at 6.35 Å and none at 7.74 Å, −1.8; half at 6.35 Å and all at 7.74 Å, −0.2; parallel, 0. With the full k-points, and relaxed only where that promised a gain, the best other state lies 0.3 meV per Cu lower. That is within these runs' error, and here parallel spins are shown. The gap depends on the order: in r²SCAN+rVV10 and on the same k-points, the other state, with opposed spins and no net moment, has a gap that is 0.06 eV wider. The list leaves out further states, from −0.1 up.", "For the gap, VASP ran HSE06 on a coarse k-mesh. Its gap is corrected by the change in our DFT code's from that mesh to the ground state's, which is under 0.01 eV."], "run_times": {"this_calculation": ["The learned potential PET-OMat, finite-difference Hessian to precondition DFT's relaxation (9 atoms): 13 s on 4 vCPUs (Intel Xeon).", "Our DFT code, HSE06 single point with band energies (9 atoms, 12 k-points, bands at 2 k-points, spin-polarised): 35 s on 16 vCPUs (Intel Xeon)."]}}, {"of": "a hybrid functional", "report": ["VASP repeated HSE06 on the ground state's structure, at the same band edges, and found a gap of 2.97 eV. It ran on a coarse k-mesh. Its gap is corrected by the change in our DFT code's from that mesh to a finer one, which is under 0.01 eV and is included in that figure.", "Moments in HSE06: Cu 0.67 (0.58 before) μB, with a net moment of 1.00 μB per formula unit."], "run_times": {"this_calculation": ["Our DFT code, HSE06 single point with band energies (9 atoms, 12 k-points, bands at 2 k-points, spin-polarised): 35 s on 16 vCPUs (Intel Xeon)."]}}], "notes_on_the_results": {"notes": ["The valence top is in the majority spin, and the conduction bottom in the other.", "Spin–orbit coupling doesn't change the gap in r²SCAN+rVV10 on this structure, and so is taken not to change HSE06's.", "The remaining notes are on the crystal's structure and ground state.", "The magnetic order is undecided, since the lowest states are too close to rank with confidence.", "The gap depends on the order: in r²SCAN+rVV10 and on the same k-points, another state, with opposed spins and no net moment, has a gap that is 0.10 eV wider."]}, "run_times": {"this_property": ["Our DFT code, HSE06 single point with band energies (9 atoms, 24 k-points, bands at 4 k-points, spin-polarised): 78 s on 16 vCPUs (Intel Xeon)."]}}